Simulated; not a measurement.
{"formula": "NaAuCl6", "space_group": "C2/m", "property": "effective masses", "method": {"name": "r²SCAN+rVV10 without spin–orbit coupling or phonons, as the bare bands' conductivity masses, averaged over each edge's carriers at 300 K", "program": "The DFT code and BoltzTraP2 26.3.1"}, "notes": ["A carrier's mass is the harmonic mean over directions.", "The distance to the next band is the least at one k-point, among the states within 0.1 eV of the edge.", "Values are capped at 50 mₑ. A heavier mass is only rough, and the interpolation's noise can make it far too light.", "Coordinates of k are in the reciprocal axes of the conventional cell.", "The remaining notes are on the crystal's structure and ground state.", "In our tests on compounds of Rh, Ir, Pd, Pt or Au with oxygen or a halogen, the gap in r²SCAN+rVV10 was typically 30 to 50% narrower than HSE06's, which may itself be too wide."], "caution": "Some of these results are doubtful; see the notes after them.", "values": {"electron_mass_mₑ": 3.2, "electron_masses_by_direction_mₑ": {"along c": 1.7, "along b": 3.0, "normal to the bc plane": "over 50"}, "electron_mass_within_layers_mₑ": 3.4, "electron_density_of_states_mass_mₑ": 8.0, "effective_density_of_conduction_states_at_300_K_per_cm3": 5.7e+20, "conduction_bottom_at": "near k = (0.19, 0.55, −0.51)", "distance_to_the_next_conduction_band_eV": 0.13, "hole_mass_mₑ": 3.1, "hole_masses_by_direction_mₑ": {"along b": 1.4, "along a": 3.7, "normal to the ab plane": "over 50"}, "hole_mass_within_layers_mₑ": 7.2, "hole_density_of_states_mass_mₑ": 5.7, "effective_density_of_valence_states_at_300_K_per_cm3": 3.4e+20, "valence_top_at": "zone-boundary point k = (0, 1, 0.5)", "distance_to_the_next_valence_band_eV": 0.24}, "structure": {"cell": {"a": 6.671, "b": 9.9, "c": 7.446, "beta": 111.08}, "sites": [["Na", "2a", 0, 0, 0], ["Au", "2c", 0, 0, 0.5], ["Cl", "4i", 0.4669, 0, 0.1205], ["Cl", "8j", 0.0373, 0.1651, 0.2969]], "relaxed_in": "r²SCAN+rVV10", "starting_structure": "a calculated one from the Alexandria database"}, "ground_state": {"method": "r²SCAN+rVV10", "program": "dft", "energy_above_hull_meV_per_atom": 68, "magnetic_order": "none"}, "notes_on_the_results": {"notes": ["Electrons, whose edge lies at a point near k = (0.19, 0.55, −0.51): 1.71 mₑ along c, 3.03 along b and 100 normal to the bc plane, with a harmonic mean of 3.24. Within the layers the mass runs from 1.71 mₑ along c to 100 normal to the bc plane, with a harmonic mean of 3.36, or 3.31 with the heavier counted as 50. Their density-of-states mass, with all bands and valleys, is 8.02 mₑ. At the edge's own wavevector, the next band lies 0.28 eV higher. Among the states within 0.1 eV of the edge, that vertical distance falls to about 0.13 eV.", "Holes, whose edge lies at the zone-boundary point k = (0, 1, 0.5): 1.45 mₑ along b, 3.66 along a and 390 normal to the ab plane, with a harmonic mean of 3.11. Within the layers the mass runs from 3.66 mₑ along a to 390 normal to the ab plane, with a harmonic mean of 7.25, or 6.82 with the heavier counted as 50. Their density-of-states mass, with all bands and valleys, is 5.68 mₑ. At the edge's own wavevector, the next band lies 0.38 eV lower. Among the states within 0.1 eV of the edge, that vertical distance falls to about 0.24 eV."], "on_the_method": {"known_error": "We have no test on bands as narrow as its electrons' and holes', whose masses depend strongly on the functional, and whose real carriers often hop as small polarons."}}, "run_times": {"this_property": ["r²SCAN+rVV10 single point with band energies, 5 runs (8 atoms, 45 k-points): from 5 s (bands at 290 k-points) to 23 s (bands at 320 k-points) on 16 vCPUs, summing to 65 s.", "r²SCAN+rVV10 single point with band energies (8 atoms, 45 k-points, bands at 2 k-points): 6 s on 4 vCPUs (AMD EPYC).", "BoltzTraP2, band interpolation and Boltzmann transport (8 atoms, 5 bands, 575 irreducible k-points): 6 s on 4 vCPUs (Intel Xeon).", "Together these used 18 vCPU-minutes."]}}